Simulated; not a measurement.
{"series": "Ions by the loss of Me from AsH₃₋ₙMeₙ, in the gas", "what_changes": "the number of H ligands that Me replaces, n", "about": "These values are gathered from the members' own records, and the series may have further members that aren't given here. A pair of members is compared in the methods that have both. The methods disagree on it if two put it in opposite orders, each by more than any stated margin, and it's otherwise too close to tell if one is within that margin. Signs are counted likewise. A percentage is null where the mean size is within the margin. Agreement between methods doesn't show that they're right.", "quantities": [{"quantity": "the threshold at 0 K of dissociative attachment, with the electron on what is lost, in eV", "methods_and_checks": ["A threshold is the least energy that an electron has to bring for the parts at rest, with no barrier or resonance calculated, and a negative one means that the step gives out energy. Single points in PySCF, in a triple-zeta basis with diffuse functions (quadruple zeta for CCSD(T)), on ωB97X-D3(BJ) structures, with a shared spin–orbit shift and, unless the value is vertical, zero-point energy. A member may never have been made. Each ion has the lowest form that any start reached. Other isomers weren't searched for, and may lie lower. Thresholds of attachment aren't checked against measurements."], "members": [{"member": "e⁻ + AsH2Me → AsH2 + CH3⁻", "ωB97M-V": 2.59, "PBE0-D3(BJ)": 2.69, "r²SCAN-D4": 2.57, "B2GP-PLYP-D3(BJ)": 2.63, "CCSD(T)": 2.56}, {"member": "e⁻ + AsHMe2 → AsHMe + CH3⁻", "ωB97M-V": 2.64, "PBE0-D3(BJ)": 2.73, "r²SCAN-D4": 2.61, "B2GP-PLYP-D3(BJ)": 2.68, "CCSD(T)": 2.63}, {"member": "e⁻ + AsMe3 → AsMe2 + CH3⁻", "ωB97M-V": 2.69, "PBE0-D3(BJ)": 2.76, "r²SCAN-D4": 2.64, "B2GP-PLYP-D3(BJ)": 2.72, "CCSD(T)": 2.69}], "agreement": {"margin": 0.05, "all methods": {"on_each_member's_sign": {"agree": 3, "disagree": 0}, "on_each_pair's_order": {"agree": 1, "disagree": 0, "too_close_to_tell": 2}}, "PBE0-D3(BJ) against ωB97M-V": {"on_each_member's_sign": {"agree": 3, "disagree": 0}, "on_each_pair's_order": {"agree": 1, "disagree": 0, "too_close_to_tell": 2}, "mean_difference": 0.0867, "mean_absolute_difference_as_percent_of_the_mean_size": 3.3, "mean_absolute_difference_in_changes_between_members_as_percent_of_their_mean_size": 30.0}, "r²SCAN-D4 against ωB97M-V": {"on_each_member's_sign": {"agree": 3, "disagree": 0}, "on_each_pair's_order": {"agree": 1, "disagree": 0, "too_close_to_tell": 2}, "mean_difference": -0.0333, "mean_absolute_difference_as_percent_of_the_mean_size": 1.3, "mean_absolute_difference_in_changes_between_members_as_percent_of_their_mean_size": 30.0}, "B2GP-PLYP-D3(BJ) against ωB97M-V": {"on_each_member's_sign": {"agree": 3, "disagree": 0}, "on_each_pair's_order": {"agree": 1, "disagree": 0, "too_close_to_tell": 2}, "mean_difference": 0.0367, "mean_absolute_difference_as_percent_of_the_mean_size": 1.4, "mean_absolute_difference_in_changes_between_members_as_percent_of_their_mean_size": 10.0}, "CCSD(T) against ωB97M-V": {"on_each_member's_sign": {"agree": 3, "disagree": 0}, "on_each_pair's_order": {"agree": 1, "disagree": 0, "too_close_to_tell": 2}, "mean_difference": -0.0133, "mean_absolute_difference_as_percent_of_the_mean_size": 0.5, "mean_absolute_difference_in_changes_between_members_as_percent_of_their_mean_size": 30.0}}}, {"quantity": "the threshold at 0 K of dissociative ionisation, in eV", "methods_and_checks": ["A threshold is the least energy that an electron has to bring for the parts at rest, with no barrier or resonance calculated, and a negative one means that the step gives out energy. Single points in PySCF, in a triple-zeta basis with diffuse functions (quadruple zeta for CCSD(T)), on ωB97X-D3(BJ) structures, with a shared spin–orbit shift and, unless the value is vertical, zero-point energy. A member may never have been made. Each ion has the lowest form that any start reached. Other isomers weren't searched for, and may lie lower. The check that follows covers only the members that are marked as within it. On 16 measured thresholds of dissociative ionisation (of halomethanes, three hydrides and three carbonyls), ωB97M-V is off by a mean of 0.25 eV (2.1%), which passes the limit of 3% that was set beforehand, as do its trends."], "members": [{"member": "e⁻ + AsH2Me → AsH2⁺ + CH3 + 2 e⁻", "ωB97M-V": 11.95, "PBE0-D3(BJ)": 12.11, "r²SCAN-D4": 12.11, "B2GP-PLYP-D3(BJ)": 11.93, "CCSD(T)": 11.96}, {"member": "e⁻ + AsHMe2 → AsHMe⁺ + CH3 + 2 e⁻", "ωB97M-V": 11.13, "PBE0-D3(BJ)": 11.21, "r²SCAN-D4": 11.16, "B2GP-PLYP-D3(BJ)": 11.12, "CCSD(T)": 11.18}, {"member": "e⁻ + AsMe3 → AsMe2⁺ + CH3 + 2 e⁻", "ωB97M-V": 10.51, "PBE0-D3(BJ)": 10.55, "r²SCAN-D4": 10.47, "B2GP-PLYP-D3(BJ)": 10.5, "CCSD(T)": 10.6}], "agreement": {"margin": 0.05, "all methods": {"on_each_member's_sign": {"agree": 3, "disagree": 0}, "on_each_pair's_order": {"agree": 3, "disagree": 0}}, "PBE0-D3(BJ) against ωB97M-V": {"on_each_member's_sign": {"agree": 3, "disagree": 0}, "on_each_pair's_order": {"agree": 3, "disagree": 0}, "mean_difference": 0.0933, "mean_absolute_difference_as_percent_of_the_mean_size": 0.8, "mean_absolute_difference_in_changes_between_members_as_percent_of_their_mean_size": 8.3}, "r²SCAN-D4 against ωB97M-V": {"on_each_member's_sign": {"agree": 3, "disagree": 0}, "on_each_pair's_order": {"agree": 3, "disagree": 0}, "mean_difference": 0.05, "mean_absolute_difference_as_percent_of_the_mean_size": 0.7, "mean_absolute_difference_in_changes_between_members_as_percent_of_their_mean_size": 13.9}, "B2GP-PLYP-D3(BJ) against ωB97M-V": {"on_each_member's_sign": {"agree": 3, "disagree": 0}, "on_each_pair's_order": {"agree": 3, "disagree": 0}, "mean_difference": -0.0133, "mean_absolute_difference_as_percent_of_the_mean_size": 0.1, "mean_absolute_difference_in_changes_between_members_as_percent_of_their_mean_size": 0.7}, "CCSD(T) against ωB97M-V": {"on_each_member's_sign": {"agree": 3, "disagree": 0}, "on_each_pair's_order": {"agree": 3, "disagree": 0}, "mean_difference": 0.05, "mean_absolute_difference_as_percent_of_the_mean_size": 0.4, "mean_absolute_difference_in_changes_between_members_as_percent_of_their_mean_size": 5.6}}}, {"quantity": "the threshold at 0 K of dissociative attachment, with the electron on what remains, in eV", "methods_and_checks": ["A threshold is the least energy that an electron has to bring for the parts at rest, with no barrier or resonance calculated, and a negative one means that the step gives out energy. Single points in PySCF, in a triple-zeta basis with diffuse functions (quadruple zeta for CCSD(T)), on ωB97X-D3(BJ) structures, with a shared spin–orbit shift and, unless the value is vertical, zero-point energy. A member may never have been made. Each ion has the lowest form that any start reached. Other isomers weren't searched for, and may lie lower. Thresholds of attachment aren't checked against measurements."], "members": [{"member": "e⁻ + AsH2Me → AsH2⁻ + CH3", "ωB97M-V": 1.45, "PBE0-D3(BJ)": 1.46, "r²SCAN-D4": 1.28, "B2GP-PLYP-D3(BJ)": 1.45, "CCSD(T)": 1.4}, {"member": "e⁻ + AsHMe2 → AsHMe⁻ + CH3", "ωB97M-V": 1.82, "PBE0-D3(BJ)": 1.83, "r²SCAN-D4": 1.65, "B2GP-PLYP-D3(BJ)": 1.8, "CCSD(T)": 1.75}, {"member": "e⁻ + AsMe3 → AsMe2⁻ + CH3", "ωB97M-V": 2.1, "PBE0-D3(BJ)": 2.12, "r²SCAN-D4": 1.95, "B2GP-PLYP-D3(BJ)": 2.07, "CCSD(T)": 2.04}], "agreement": {"margin": 0.05, "all methods": {"on_each_member's_sign": {"agree": 3, "disagree": 0}, "on_each_pair's_order": {"agree": 3, "disagree": 0}}, "PBE0-D3(BJ) against ωB97M-V": {"on_each_member's_sign": {"agree": 3, "disagree": 0}, "on_each_pair's_order": {"agree": 3, "disagree": 0}, "mean_difference": 0.0133, "mean_absolute_difference_as_percent_of_the_mean_size": 0.7, "mean_absolute_difference_in_changes_between_members_as_percent_of_their_mean_size": 1.5}, "r²SCAN-D4 against ωB97M-V": {"on_each_member's_sign": {"agree": 3, "disagree": 0}, "on_each_pair's_order": {"agree": 3, "disagree": 0}, "mean_difference": -0.163, "mean_absolute_difference_as_percent_of_the_mean_size": 9.1, "mean_absolute_difference_in_changes_between_members_as_percent_of_their_mean_size": 3.1}, "B2GP-PLYP-D3(BJ) against ωB97M-V": {"on_each_member's_sign": {"agree": 3, "disagree": 0}, "on_each_pair's_order": {"agree": 3, "disagree": 0}, "mean_difference": -0.0167, "mean_absolute_difference_as_percent_of_the_mean_size": 0.9, "mean_absolute_difference_in_changes_between_members_as_percent_of_their_mean_size": 4.6}, "CCSD(T) against ωB97M-V": {"on_each_member's_sign": {"agree": 3, "disagree": 0}, "on_each_pair's_order": {"agree": 3, "disagree": 0}, "mean_difference": -0.06, "mean_absolute_difference_as_percent_of_the_mean_size": 3.4, "mean_absolute_difference_in_changes_between_members_as_percent_of_their_mean_size": 3.1}}}]}